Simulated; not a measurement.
{"formula": "Li4Zn(NH2)6", "space_group": "C222_1", "property": "lattice thermal conductivity", "of": {"temperature_K": 600}, "method": {"name": "the phonons' Boltzmann equation with three-phonon, four-phonon and isotope scattering, and wave-like tunnelling between branches, on forces from r²SCAN", "program": "The DFT code, phono3py 4.13 and FourPhonon 1.3, with our own scripts for the force constants", "known_error": "In our tests near 300 K, some in PBEsol, crystals that were too anharmonic for this method or had imaginary modes came out at 0.3 to 4 times the measured value."}, "notes": ["The crystal is taken as perfectly ordered, and any mixing of its elements on one kind of site, as in a solid solution, would usually lower the conductivity, and greatly if their masses differ widely.", "An element's sites are numbered in the order in which the structure lists them.", "Wavevectors q are in the reciprocal axes of the conventional cell.", "The remaining notes are on the crystal's structure and ground state.", "The gap in r²SCAN is typically 20 to 30% too narrow, by our tests."], "caution": "Some of these results are doubtful; see the notes after them.", "structure": {"cell": {"a": 4.896, "b": 15.46, "c": 9.91}, "sites": [["Li", "4a", 0.0034, 0, 0], ["Li", "4b", 0, 0.3418, 0.25], ["Li", "4b", 0, 0.8409, 0.25], ["Li", "4b", 0, 0.9978, 0.25], ["Zn", "4b", 0, 0.1699, 0.25], ["N", "8c", 0.2028, 0.0867, 0.3738], ["N", "8c", 0.2387, 0.0812, 0.8683], ["N", "8c", 0.2492, 0.2529, 0.148], ["H", "8c", 0.0745, 0.2814, 0.6365], ["H", "8c", 0.0862, 0.4533, 0.3835], ["H", "8c", 0.0981, 0.4205, 0.8466], ["H", "8c", 0.1783, 0.2584, 0.0518], ["H", "8c", 0.2181, 0.1185, 0.4636], ["H", "8c", 0.2323, 0.1198, 0.9519]], "relaxed_in": "r²SCAN", "starting_structure": "a calculated one from the Materials Project"}, "values": {"conductivity_W_per_m_K": null}, "ground_state": {"method": "r²SCAN", "program": "dft", "energy_above_hull_meV_per_atom": 0, "magnetic_order": "none"}, "notes_on_the_results": {"notes": ["The conductivity isn't settled, since in displacements as large as thermal motion's at 600 K the cubic forces are 30.5% of the harmonic ones, and we trust force constants of the lattice at rest only up to 30%. The fitted force constants give no imaginary phonon.", "The calculation gives its phonons a mean width of 94.9% of their frequencies, counting none as over 100%, which is too wide for the method, whose limit is 8%. That width may be the method's error, since the crystal has stiff bonds, with phonons up to 3506 cm⁻¹, and where such bonds swing, as in a molecular ion, this method can overstate four-phonon scattering. Without four-phonon scattering, whose calculated rates are unsure once they are so high, the mean width would be 7.2%. The solution itself came to 3.59 W/(m K), as a mean over directions. That and the figures below may be far off, and count as no values. In our tests, crystals that were too anharmonic mostly came out at 0.4 to 0.9 times their measured conductivities, but CuI at 4 times. The force constants were fitted to the forces in 70 randomly displaced supercells, with Born charges found by perturbation theory with r²SCAN.", "By direction, the solution came to 4.37 W/(m K) along a, 2.31 along b and 4.10 along c.", "The heat capacity is 3.58 MJ/(m³ K). In displacements as large as classical thermal motion's, the cubic forces are 30% of the harmonic ones. The strongest bonds set that figure, which says little of a loosely held atom. Over all the modes, most of which carry little heat, the phonons' widths are on average 94.9% of their frequencies, and would be 7.2% without four-phonon scattering. Four-phonon collisions make 89% of the scattering of those that carry the heat.", "Half of the heat is carried by phonons below 44 cm⁻¹, and nine tenths below 87, in a spectrum that reaches 3506 and whose widest gap runs from 1611 to 3407. Half is carried by free paths of over 1.1 nm, in modes that hold 0.25% of the heat capacity. Half is carried by phonons that are faster than 2.5 km/s, and half by those that live longer than 0.45 ps. These medians follow whichever modes still carry the heat, so more scattering can raise them.", "By frequency, 27% of the heat is carried below 40 cm⁻¹, and from there, in steps of 20 cm⁻¹, the shares are 49, 12, 5, 2 and 0%, with 5% above 140. By branch, counted from the lowest at each wavevector, the first 6 carry 24, 38, 17, 5, 5 and 2%, and the other 132 together 8%.", "These are the 8 modes with the largest shares of the heat on this mesh of 90 wavevectors, each with its number of equivalent wavevectors, its frequency, speed and lifetime, and their joint share: branch 2 at q = (0, 1/3, 0), ×2, 24 cm⁻¹, 3.1 km/s, 2.8 ps, 10.2%; branch 3 at q = (0, 1/3, 0), ×2, 43 cm⁻¹, 5.8 km/s, 0.64 ps, 7.8%; branch 2 at q = (1/5, 1/3, 0), ×4, 45 cm⁻¹, 2.4 km/s, 0.72 ps, 5.9%; branch 3 at q = (1/5, 0, 0), ×2, 56 cm⁻¹, 3.0 km/s, 0.72 ps, 5.8%; branch 1 at q = (0, 1/3, 0), ×2, 21 cm⁻¹, 3.1 km/s, 1.7 ps, 5.7%; branch 2 at q = (1/5, 0, 0), ×2, 41 cm⁻¹, 2.9 km/s, 0.64 ps, 4.9%; branch 1 at q = (1/5, 1/3, 0), ×4, 43 cm⁻¹, 2.5 km/s, 0.43 ps, 3.6%; branch 2 at q = (1/5, 0, 1/3), ×4, 53 cm⁻¹, 2.8 km/s, 0.33 ps, 3.2%. The modes nearest Γ also stand for the longer waves that the mesh misses, so their shares, and those of the lowest frequencies, depend on the mesh. The four-phonon rates are sampled at random, so the lifetime and share of a mode that is scattered mostly that way can be far off.", "It would be 22% higher without four-phonon scattering, the same with one isotope of each element, and the same by relaxation times, which treat every collision as resisting the flow. Tunnelling between modes gives 98% of it, or 3.5 W/(m K), which is left out of the shares of the heat above. In grains of 100 nm, whose walls scatter every phonon, it is 3.59 W/(m K), or 100% as much. That includes 3.5 W/(m K) of tunnelling, which was calculated again with the walls' scattering added to the modes' widths. Of the heat in those grains, tunnelling aside, half is carried below 45 cm⁻¹ and nine tenths below 87, and the lowest three branches carry 79%. With tunnelling, the conductivity within such a grain is 4.36 W/(m K) along a, 2.31 along b and 4.10 along c. Tunnelling isn't calculated again for the mean values without four-phonon scattering and with one isotope of each element, but is held at 3.5 W/(m K).", "By the fitted force constants, the lowest optical mode at Γ is 58 cm⁻¹, moving the atoms mostly along a, with 55% of its kinetic energy on Zn and 32% on N (17% on N3); and the lowest mode of the waves that double the cell, at q = (0, 0, 1/2), is 40 cm⁻¹, moving the atoms mostly along a, with 44% of its kinetic energy on Zn, 38% on N (17% on N3 and 11% on N1) and 12% on Li. A mode can be low because its atoms are heavy, so these shares needn't show which atom is held most loosely.", "At 600 K its phonons are strongly damped. Heat then also shifts their frequencies, which is left out, and can change the value by a third or more. The widths and the four-phonon share may be too high, and the conductivity too low, since the crystal has stiff bonds, with phonons up to 3506 cm⁻¹, and where such bonds swing, as in a molecular ion, this method can overstate four-phonon scattering. Hydrogen's zero-point motion is large, and its effect on the force constants is left out. In our test, r²SCAN gave LiH 1.5 times its measured conductivity, and NaH 3 times a pressed pellet's.", "A separate calculation of its harmonic spectrum, by frozen waves, found no imaginary mode at its own wavevectors."]}, "run_times": {"this_property": ["Drawing of randomly displaced supercells: 7 s on 4 vCPUs (Intel Xeon).", "r²SCAN single point, 74 runs: from 4 s (138 atoms, 3 k-points) to 27 s (230 atoms, 6 k-points) on 16 vCPUs, summing to 14 min.", "r²SCAN DFPT permittivity and Born charges with their ground state (46 atoms, 45 k-points, further k-points of its own for the field's response): 20 s on 16 vCPUs (AMD EPYC).", "phono3py and FourPhonon, phonon Boltzmann transport with three-phonon scattering and randomly sampled four-phonon processes, after a fit of force constants to given forces (46 atoms, 90 three-phonon q-points): 20 min on 16 vCPUs (AMD EPYC).", "Together these used 9.3 vCPU-hours."]}}